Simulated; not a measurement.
{"formula": "TiRh4Zn2Si", "space_group": "P4/mmm", "property": "plasma frequency and Fermi velocity", "method": {"name": "r²SCAN", "program": "The DFT code and BoltzTraP2 26.3.1", "known_error": "In our tests on 28 metals, its plasma frequencies missed the measured ones by 13% in the median and were mostly too high, most of all in the magnets Fe and FeSn, at 1.7 and 2.6 times the measured."}, "notes": ["BoltzTraP2 interpolated the bands from 1152 irreducible k-points. The sums over the Fermi surface are at 300 K, without spin–orbit coupling. The plasma frequency is Drude's, unscreened. All electrons are taken to have one mean free path λ, which isn't calculated. Correlations that make electrons heavier are left out."], "structure": {"cell": {"a": 4.176, "c": 6.096}, "sites": [["Ti", "1a", 0, 0, 0], ["Rh", "4i", 0, 0.5, 0.2621], ["Zn", "1b", 0, 0, 0.5], ["Zn", "1c", 0.5, 0.5, 0], ["Si", "1d", 0.5, 0.5, 0.5]], "relaxed_in": "r²SCAN", "starting_structure": "a calculated one from the Open Quantum Materials Database"}, "values": {"plasma_frequency_eV": 3.9, "rms_fermi_velocity_1e5_m_per_s": 5.89, "resistivity_times_mean_free_path_1e-16_ohm_m2": 20.0, "lowest_plasma_frequency_eV": 3.64, "highest_plasma_frequency_eV": 4.37, "resistivity_times_mean_free_path_along_best_axis_1e-16_ohm_m2": 15.4, "resistivity_times_mean_free_path_along_worst_axis_1e-16_ohm_m2": 23.6}, "ground_state": {"method": "r²SCAN", "program": "dft", "energy_above_hull_meV_per_atom": 0, "magnetic_order": "none"}, "notes_on_the_results": {"notes": ["The plasma frequency is 3.64 eV in the ab plane and 4.37 along c, with a root mean square of 3.90. On their own k-mesh, these sums have 0.22 states per eV and atom at the Fermi level.", "The resistivity times λ is 23.6 × 10⁻¹⁶ Ω m² in the ab plane and 15.4 along c, with a harmonic mean of 20.0."]}, "run_times": {"this_property": ["r²SCAN single point with band energies, 2 runs (8 atoms, 392 k-points): 12 s (bands at 75 k-points) and 22 s (bands at 189 k-points) on 4 vCPUs (AMD EPYC).", "r²SCAN single point with band energies, 5 runs (8 atoms, 392 k-points): from 8 s (bands at 320 k-points) to 15 s (bands at 1,152 k-points) on 16 vCPUs (AMD EPYC), summing to 52 s.", "BoltzTraP2, band interpolation and Boltzmann transport, 4 runs (8 atoms, 5 bands): from 8 s (75 irreducible k-points) to 14 s (1,152 irreducible k-points) on 4 vCPUs (Intel Xeon), summing to 44 s.", "Together these used 19 vCPU-minutes."]}}